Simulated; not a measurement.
{"formula": "NH2TeF5", "space_group": "P2_1", "property": "refractive index and optical absorption", "method": {"name": "r²SCAN+rVV10 by independent particles, moved to HSE06's gap, without excitons, local fields, phonons or spin–orbit coupling", "program": "dft", "known_error": "In our tests on three crystals of molecules or rare-gas atoms the refractive index was 6 to 9% too high, partly because their relaxed cells are denser than the measured ones."}, "notes": ["If p, d or f levels of Te form a band edge, spin–orbit coupling mixes them, which can brighten a weak or forbidden transition, though not one that parity forbids, and can shrink the spread between polarisations.", "The onsets rest on HSE06's gap, which is too narrow in such crystals, and leave out excitons, which lower a real edge and so take back much of that error, or reverse it. In our two tests, that gap lay 0.3 and 0.4 eV above the measured edge of absorption.", "The remaining notes are on the crystal's structure and ground state.", "In a crystal of molecules, the gap in r²SCAN+rVV10 was typically 35 to 45% narrower than by G₀W₀ in our tests."], "structure": {"cell": {"a": 5.096, "b": 8.757, "c": 5.104, "beta": 112.17}, "sites": [["N", "2a", 0.2649, 0, 0.5046], ["H", "2a", 0.2958, 0.0255, 0.7091], ["H", "2a", 0.456, 1.0014, 0.4838], ["Te", "2a", 0.0206, 0.1542, 0.2614], ["F", "2a", 0.2083, 0.6551, 0.5278], ["F", "2a", 0.2225, 0.7964, 0.9769], ["F", "2a", 0.2206, 0.51, 0.9776], ["F", "2a", 0.2263, 0.1572, 0.0259], ["F", "2a", 0.2228, 0.3235, 0.46]], "relaxed_in": "r²SCAN+rVV10", "starting_structure": "a measured one from the Crystallography Open Database"}, "values": {"refractive_index_at_long_wavelengths": 1.52, "electronic_permittivity": 2.31, "refractive_index_at_589_nm": 1.53, "refractive_index_at_589_nm_by_polarisation": {"at 23° from a": 1.52, "at 45° from c": 1.53, "along b": 1.56}, "birefringence_at_long_wavelengths": 0.036, "birefringence_at_589_nm": 0.044, "abbe_number": 55, "onset_of_direct_absorption_at_1_per_μm_eV": 4.83, "onset_above_band_gap_eV": 0.2, "onset_of_direct_absorption_at_10_per_μm_eV": 5.49, "direct_absorption_at_589_nm_per_μm": 0, "efficiency_of_an_ideal_solar_cell_0.5_μm_thick_by_direct_absorption_percent": 0.0}, "ground_state": {"method": "r²SCAN+rVV10", "program": "dft", "energy_above_hull_meV_per_atom": 207, "magnetic_order": "none"}, "notes_on_the_results": {"notes": ["Every transition is moved up by 1.19 eV, which makes the least direct gap 4.80 eV, as in HSE06. The band gap in HSE06 is 4.63 eV, and without phonons nothing is absorbed between the two.", "The transition across r²SCAN+rVV10's least direct gap, at Γ, is weak: its Kane energy 2|p|²/m is 0.52 eV, as a mean over polarisations. The first transition at that point whose mean Kane energy is 1 eV or more lies 2.26 eV higher.", "Some polarisation reaches 1 per μm at 4.80 eV, and at 5.36 eV all of them do, a spread of 0.56 eV. The first polarisation lies along b and the last at 37° from a, 90° apart.", "Up to 12 eV, the mean ε₂, smoothed by 0.1 eV, has peaks of 0.92 at 5.7 eV, 1.2 at 8.1 eV, 0.85 at 9.5 eV and 1.1 at 10.1 eV.", "The remaining notes are on the crystal's structure and ground state.", "Its volume ends 8% smaller than in the measured structure from which it began. The calculation leaves out thermal and zero-point expansion."]}, "run_times": {"this_property": ["HSE06 single point (18 atoms, 32 k-points): 30 s on 16 vCPUs (Intel Xeon).", "r²SCAN+rVV10 single point with independent-particle optics (18 atoms, 90 k-points, 107 bands, k·p interpolation between the k-points): 2.4 min on 4 vCPUs (Intel Xeon).", "r²SCAN+rVV10 single point with independent-particle optics (18 atoms, 90 k-points, 1 k-point for the optics, 30 empty bands): 66 s on 4 vCPUs (Intel Xeon).", "Together these used 22 vCPU-minutes."]}}